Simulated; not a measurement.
{"formula": "Ta2Mo2C3", "space_group": "C2/m", "property": "shifts of the vibrations at Γ with pressure", "method": {"name": "harmonic modes at Γ, from force constants by perturbation theory in r²SCAN, in cells with 2% less and more volume, with the shape and atoms relaxed", "program": "The DFT code, with our own scripts for the modes and their slopes", "known_error": "In our only test on a metal, Sb, the slope was nearly twice the measured one, while in 14 insulators without moments, half of 62 measured slopes, all under 10 cm⁻¹ per GPa, were met within 0.4."}, "notes": ["A Grüneisen parameter is −d ln ν/d ln V, and a slope is that times the frequency over the bulk modulus, both at zero pressure and 0 K.", "In our tests, two codes' Grüneisen parameters differed by up to 0.15 for lines above 170 cm⁻¹, and mostly by up to 0.4 for those from 90 to 150, and none under 90 was compared. For a line near 90 cm⁻¹ that pressure softens fast, they were −5.9 and −4.4.", "In our tests on 20 non-magnetic metals in r²SCAN, 1.5 times the k-points along each axis changed the highest line's Grüneisen parameter by 3% or less in 18, and by 10 and 14% in the other two.", "The cell's angles change too, so the axes' changes needn't add up to the volume's.", "The k-points can move a metal's low modes far: in our tests a denser mesh raised one by half in one metal, and made a large imaginary one real in another.", "The values leave out spin–orbit coupling."], "caution": "Some of these results are doubtful; see the notes after them.", "values": {"highest_mode_slope_cm-1_per_GPa": 3.2, "highest_mode_gruneisen_parameter": 1.08, "least_gruneisen_parameter_of_modes_from_50_cm-1": -0.5, "modes": [{"frequency_cm-1": 124, "symmetry": "Ag", "allowed_in": "Raman", "gruneisen_parameter": -0.2, "slope_cm-1_per_GPa": -0.1, "kinetic_energy_and_motion": "Ta 79%, Mo 21%"}, {"frequency_cm-1": 138, "symmetry": "Bg", "allowed_in": "Raman", "gruneisen_parameter": 1.7, "slope_cm-1_per_GPa": 1.0, "kinetic_energy_and_motion": "Ta 98%"}, {"frequency_cm-1": 142, "symmetry": "Au", "allowed_in": "infrared", "gruneisen_parameter": 1.1, "slope_cm-1_per_GPa": 0.7, "kinetic_energy_and_motion": "Mo 64%, Ta 36%"}, {"frequency_cm-1": 146, "symmetry": "Ag", "allowed_in": "Raman", "gruneisen_parameter": -0.3, "slope_cm-1_per_GPa": -0.2, "kinetic_energy_and_motion": "Ta 57%, Mo 42%"}, {"frequency_cm-1": 156, "symmetry": "Bu", "allowed_in": "infrared", "gruneisen_parameter": 2.1, "slope_cm-1_per_GPa": 1.4, "kinetic_energy_and_motion": "Mo 61%, Ta 36%"}, {"frequency_cm-1": 169, "symmetry": "Ag", "allowed_in": "Raman", "gruneisen_parameter": 3.6, "slope_cm-1_per_GPa": 2.5, "kinetic_energy_and_motion": "Mo 93%"}, {"frequency_cm-1": 197, "symmetry": "Bu", "allowed_in": "infrared", "gruneisen_parameter": 0.62, "slope_cm-1_per_GPa": 0.5, "kinetic_energy_and_motion": "Mo 63%, Ta 36%"}, {"frequency_cm-1": 207, "symmetry": "Bg", "allowed_in": "Raman", "gruneisen_parameter": -0.5, "slope_cm-1_per_GPa": -0.4, "kinetic_energy_and_motion": "Mo 97%"}, {"frequency_cm-1": 222, "symmetry": "Ag", "allowed_in": "Raman", "gruneisen_parameter": -0.29, "slope_cm-1_per_GPa": -0.3, "kinetic_energy_and_motion": "Ta 58%, Mo 41%"}, {"frequency_cm-1": 569, "symmetry": "Au", "allowed_in": "infrared", "gruneisen_parameter": 1.48, "slope_cm-1_per_GPa": 3.6, "kinetic_energy_and_motion": "C 94%; stretches Ta–C"}, {"frequency_cm-1": 577, "symmetry": "Bu", "allowed_in": "infrared", "gruneisen_parameter": 1.58, "slope_cm-1_per_GPa": 3.9, "kinetic_energy_and_motion": "C 94%; stretches Mo–C"}, {"frequency_cm-1": 602, "symmetry": "Bu", "allowed_in": "infrared", "gruneisen_parameter": 1.21, "slope_cm-1_per_GPa": 3.1, "kinetic_energy_and_motion": "C 94%; stretches Ta–C and Mo–C"}, {"frequency_cm-1": 608, "symmetry": "Ag", "allowed_in": "Raman", "gruneisen_parameter": 1.26, "slope_cm-1_per_GPa": 3.2, "kinetic_energy_and_motion": "C 96%; stretches Ta–C and Mo–C"}, {"frequency_cm-1": 625, "symmetry": "Bg", "allowed_in": "Raman", "gruneisen_parameter": 1.36, "slope_cm-1_per_GPa": 3.6, "kinetic_energy_and_motion": "C 98%; stretches Mo–C and Ta–C"}, {"frequency_cm-1": 661, "symmetry": "Au", "allowed_in": "infrared", "gruneisen_parameter": 1.11, "slope_cm-1_per_GPa": 3.1, "kinetic_energy_and_motion": "C 99%; stretches Ta–C"}, {"frequency_cm-1": 669, "symmetry": "Bu", "allowed_in": "infrared", "gruneisen_parameter": 0.6, "slope_cm-1_per_GPa": 1.7, "kinetic_energy_and_motion": "C 97%; stretches Mo–C and Ta–C"}, {"frequency_cm-1": 695, "symmetry": "Ag", "allowed_in": "Raman", "gruneisen_parameter": 0.82, "slope_cm-1_per_GPa": 2.4, "kinetic_energy_and_motion": "C 98%; stretches Mo–C and Ta–C"}, {"frequency_cm-1": 706, "symmetry": "Bu", "allowed_in": "infrared", "gruneisen_parameter": 1.08, "slope_cm-1_per_GPa": 3.2, "kinetic_energy_and_motion": "C 99%; stretches Ta–C"}], "bulk_modulus_GPa": 237, "percent_change_of_axes_for_1_percent_of_volume": {"a": 0.37, "b": 0.3, "c": 0.41}}, "structure": {"cell": {"a": 10.274, "b": 3.096, "c": 5.358, "beta": 101.74}, "sites": [["Ta", "4i", 0.3776, 0, 0.129], ["Mo", "4i", 0.1375, 0, 0.3683], ["C", "2a", 0, 0, 0], ["C", "4i", 0.2513, 0, 0.7565]], "relaxed_in": "r²SCAN", "starting_structure": "a calculated one from the Alexandria database"}, "ground_state": {"method": "r²SCAN", "program": "dft", "energy_above_hull_meV_per_atom": 44, "magnetic_order": "none"}, "notes_on_the_results": {"notes": ["If it's really a metal, free electrons largely hide the infrared lines.", "A separate calculation of its harmonic spectrum, by frozen waves, found no imaginary mode at its own wavevectors."]}, "run_times": {"this_property": ["r²SCAN relaxation in a fixed cell, 9 runs (7 atoms, 1,024 k-points): from 12 s to 30 s (both of those: 5 steps) on 16 vCPUs, summing to 3.0 min.", "r²SCAN DFPT Γ-point phonons with their ground state, 3 runs (7 atoms, 1,024 k-points): 6.1 to 11 min each on 16 vCPUs, summing to 23 min.", "Together these used 7.0 vCPU-hours."]}}